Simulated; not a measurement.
{"formula": "Mg3As2", "space_group": "Ia-3", "property": "point defect", "of": {"defect": "Ge on As's site", "site": ["As", "8a", 0, 0, 0]}, "method": {"name": "r²SCAN supercell at one k-point, searched from several starting structures in PBEsol, corrected for its size, and set against HSE06's band edges", "program": "VASP 6.6.1, with our DFT code for the band edges and the permittivity, and pydefect 0.10.1 for the correction", "known_error": "Twenty-four acceptors' levels were 0.26 eV from measured ones on average, and mostly too deep, and localised holes were up to 0.8 eV too deep; formation energies were 0.5 eV off for Schottky and Frenkel pairs, nearly all in halides, and a like calculation of neutral oxygen vacancies was 0.8 eV off."}, "notes": ["Aligned by the mean electrostatic potential, HSE06's valence-band top lies 0.24 eV below r²SCAN's, and its conduction-band bottom 0.03 eV below r²SCAN's, whose gap is 1.85 eV with the supercell's settings. Unless it is said below, a deep level stays put while those edges move, so its depth changes by that edge's shift.", "The remaining notes are on the crystal's structure and ground state.", "The gap in r²SCAN is typically 20 to 30% too narrow, by our tests."], "caution": "Some of these results are doubtful; see the notes after them.", "values": {"host_band_gap_eV": 2.05, "stable_charges": [1, 0, -1], "transition_levels": [{"charges": "+1/0", "above_valence_band_eV": null, "below_conduction_band_eV": null}, {"charges": "0/-1", "above_valence_band_eV": 0.83, "below_conduction_band_eV": 1.22, "kind": "hole localised at the defect"}], "formation_energy_with_fermi_level_at_valence_band_top_eV": {"+2": 1.3, "+1": 1.0, "0": 1.24, "-1": 2.08}, "formation_energy_with_fermi_level_in_mid_gap_eV": 1.05, "growth_for_these_energies": {"favours_the_defect": "most", "chemical_potentials_from_elements_at_0_K_eV": {"Ge": 0.0, "As": -1.19}, "in_equilibrium_with": ["elemental Ge", "solid Mg₂Ge from the Materials Project"]}, "unpaired_electrons": {"+1": 2, "0": 1, "-1": 0}, "capture_of_a_carrier": {"charge_before": 0, "captures": "electron", "zero_phonon_line_eV": 1.22, "relaxation_energy_eV": 0.34, "mean_phonon_energy_meV": 32, "huang_rhys_factor": 10.7, "classical_barrier_to_nonradiative_capture_eV": 0.56, "emission_peak_if_radiative_eV": 0.88, "emission_width_at_300_K_eV": 0.33}}, "structure": {"cell": {"a": 12.362}, "sites": [["Mg", "48e", 0.105, 0.1357, 0.6295], ["As", "8a", 0, 0, 0], ["As", "24d", 0.2722, 0, 0.25]], "relaxed_in": "r²SCAN", "starting_structure": "a calculated one from the Materials Project"}, "ground_state": {"method": "r²SCAN", "program": "our DFT code", "energy_above_hull_meV_per_atom": 0, "magnetic_order": "none"}, "notes_on_the_results": {"notes": ["Charges from +3 to −1 were calculated, in a supercell of 80 atoms whose images lie 12.4 Å apart. There, at one mean-value k-point, away from Γ, VASP relaxed 15 defect structures with PBEsol, and then, with r²SCAN, the best at each charge that the defect held. A relaxation stops, often at its first step in the second functional, once it is predicted to gain under 4 meV more in the first or 8 meV in the second, and that gain is counted. One that runs out of steps may have up to 50 meV left. The size correction (after Kumagai and Oba) uses a static permittivity of 11.7. Of two sites it is on the one that is lowest at a charge of −1, by 0.04 eV in PBEsol. Its other charges were started only there, and on another site its levels may differ.", "The level (+1/0) isn't settled, since if the localised hole comes out too deep, it comes out too near the valence band. The crossing (+1/−1) doesn't depend on that, and lies 0.53 eV above the valence-band top. At the level (0/−1) the hole is localised on a single Ge (one with 6 Mg neighbours). Its energy is taken from the orbital that it empties, in the distorted cell with that orbital filled, since r²SCAN would spread it out, and moves with the valence-band top from r²SCAN to HSE06.", "At a charge of −1, it has 6 Mg at 2.61 Å, where As had 6 Mg at 2.66 Å. At a charge of +1, with two unpaired electrons and 37% of the atoms' spin on one Ge, it has 6 Mg at 2.71 Å, where As had 6 Mg at 2.66 Å. At a charge of 0 the defect has the localised hole. 61% of its orbital is on one Ge. The Ge's 6 bonds to Mg, of 2.61 Å, lengthen by 0.09 Å.", "At a charge of 0 the defect can capture an electron from the conduction-band bottom, which frees 1.22 eV. The atoms then move, by 1.9 amu^½ Å in mass-weighted distance, and give 0.34 eV to phonons, so the emission peaks at 0.88 eV. Of that relaxation, 0.08 eV is the correction for the cell's size, mostly for the ions' polarisation beyond it. The motion and its forces are only those within the cell. By the forces that set off that motion, the phonons' mean energy is 32 meV, and so the Huang–Rhys factor is 11. That makes the band 0.25 eV wide at half its height in the cold, and 0.33 eV at 300 K. The two states' parabolas cross 0.56 eV up, which is the classical barrier to capture without light. Any error in HSE06's gap passes into these energies. Stiff modes rule the phonons' mean energy, so the Huang–Rhys factor is a lower bound. In our tests in GaN, this method's emission peaks were 0.15 to 0.9 eV too low.", "These numbers aren't settled, and are only for information. Counted from the valence-band top, the runs put the level (+1/0) at 0.24 eV.", "With the Fermi level at the valence-band top, the formation energy is 2.30 eV at a charge of +3. By these runs that charge is never stable, and in a larger cell the defect may not keep it.", "At a charge of +2, where it isn't stable, the last carriers may be the band's own, which only so small a cell holds near the defect. The charge 0 is stable by only 0.30 eV, which is within this method's error, so it may not be stable at all. Each charge's spin was chosen at a k-point that splits degenerate levels, and in PBEsol unless another came close there, so a higher one may be the true one. Only the nearest neighbours are listed, so longer bonds may be left out."]}, "run_times": {"this_property": ["Our DFT code, r²SCAN single point (40 atoms, 3×3×3 k-mesh): 24 s on 4 vCPUs (Intel Xeon).", "Our DFT code, HSE06 single point (40 atoms, 2×2×2 k-mesh): 64 s on 32 vCPUs (Intel Xeon).", "Our DFT code, r²SCAN single point with band energies (40 atoms, 3×3×3 k-mesh, bands at 4 k-points): 10 s on 16 vCPUs (Intel Xeon).", "Our DFT code, r²SCAN DFPT Γ-point phonons, permittivity and Born charges with their ground state (40 atoms, 3×3×3 k-mesh, further k-points of its own for the field's response): 2.6 min on 16 vCPUs (AMD EPYC).", "pydefect, finite-size charge corrections, 24 runs: 2 to 4 s each on 4 vCPUs, summing to 59 s.", "Its runs, timed or not, include those on the perfect crystal, and any on an element, but not those behind its hull of competing phases."]}}